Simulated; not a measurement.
{"formula": "ThSc4Mg3", "space_group": "P4/mmm", "property": "relaxed structure and formation energy", "method": {"name": "r²SCAN", "program": "our DFT code", "known_error": "On alloys and other crystals with few anions or none in our tests, it missed measured formation enthalpies by 0.05 eV per atom and volumes by 1.5% on average. Its competing phases and elements may have used any of our builds. Put on one zero, their energies agreed within 0.13 meV per atom in nine of ten, but about one magnetic run in fifty ended in another state."}, "notes": ["A learned potential took the relaxation's first steps, and DFT finished it. No distortion of lower symmetry was looked for, except any that an order of spins or orbitals brings, so the crystal may be unstable against one.", "The values with spin–orbit coupling rest on a further run, with no atom moved and the spins started along c. All the others leave it out. In our tests on ThN and ThTe, the coupling raised the formation energy by 0.01 eV per atom in our DFT code, but by 0.06 and 0.03 in VASP.", "The hull is built from a list of measured and predicted phases of these elements, in the same method. Most of those were relaxed by a learned potential and then loosely by DFT, which in a few left the potential's cell as it was.", "In our tests the cohesive energies of 22 transition metals missed by 0.4 eV per atom on average, and a compound carries its elements' errors in proportion.", "In our tests the cohesive energies of Th to Cm missed by up to 1 eV per atom.", "The states at the Fermi level are averaged over about 0.1 eV.", "A label such as Sc1 counts that element's sites, in the structure's order.", "The formation energy is relative to fcc Th, hcp Sc (ferromagnetic in r²SCAN, unlike the real metal; the moments lower that metal by about 40 meV per Sc atom) and hcp Mg.", "Our list of phases has no other structure of this formula, so none was compared.", "Thorium has no stable isotope, so this crystal is radioactive."], "caution": "Some of these results are doubtful; see the notes after them.", "structure": {"cell": {"a": 3.55, "c": 15.569}, "sites": [["Th", "1a", 0, 0, 0], ["Sc", "2h", 0.5, 0.5, 0.1434], ["Sc", "2h", 0.5, 0.5, 0.3832], ["Mg", "1b", 0, 0, 0.5], ["Mg", "2g", 0, 0, 0.2631]], "relaxed_in": "r²SCAN", "before_relaxation": {"source": "a calculated one from the Alexandria database", "space_group": "P4/mmm", "cell": {"a": 3.541, "c": 15.612}, "sites": [["Th", "1a", 0, 0, 0], ["Sc", "2h", 0.5, 0.5, 0.1433], ["Sc", "2h", 0.5, 0.5, 0.3844], ["Mg", "1b", 0, 0, 0.5], ["Mg", "2g", 0, 0, 0.2641]]}}, "values": {"formation_energy_eV_per_atom": -0.029, "energy_above_hull_meV_per_atom": 2, "cohesive_energy_eV_per_atom": 3.43, "band_gap_eV": 0.0, "states_at_fermi_level_per_eV_per_atom": 1.01, "unenhanced_sommerfeld_coefficient_mJ_per_K2_per_mol_of_atoms": 2.38, "density_g_per_cm3": 4.1, "volume_Å3_per_atom": 24.53, "magnetic_order": "ferromagnetic", "kind_of_order_is_decided_in_this_method": false, "net_moment_μB_per_formula_unit": 0.22, "formation_energy_with_spin_orbit_eV_per_atom": -0.033, "band_gap_with_spin_orbit_eV": 0.0, "states_at_fermi_level_with_spin_orbit_per_eV_per_atom": 1.02, "dimensions_of_bonding": 3, "is_polar": false, "nearest_neighbours_Å": {"Sc–Mg": 3.1, "Th–Sc": 3.36}, "neighbours": {"Th": "8 Sc at 3.36 Å and 4 Th at 3.55 Å [cuboctahedron]", "Sc1": "4 Mg at 3.13 Å, 4 Th at 3.36 Å and 4 Sc at 3.55 Å", "Sc2": "8 Mg (4 at 3.10 and 4 at 3.13 Å) and 6 Sc (4 at 3.55, 1 at 3.64 and 1 at 3.73 Å)", "Mg1": "8 Sc at 3.10 Å and 4 Mg at 3.55 Å", "Mg2": "8 Sc at 3.13 Å and 4 Mg at 3.55 Å"}, "lowest_mixture_of_other_formulas": [{"formula": "Sc4Mg3", "space_group": "I4/mmm", "share_of_atoms": 0.875, "formation_energy_eV_per_atom": -0.036, "structure_is_from": "Alexandria"}, {"formula": "Th", "share_of_atoms": 0.125}], "energy_above_that_mixture_meV_per_atom": 2}, "notes_on_the_results": {"notes": ["The magnetic order is undecided, since the lowest states are too close to rank with confidence. DFT often gives a metal weak moments that the real one lacks, so this one's may not be real."]}, "run_times": {"relaxation_and_ground_state": ["The learned potential PET-MAD, first guess at the structure, which DFT may not use (8 atoms): 13 s on 4 vCPUs (Intel Xeon).", "Our DFT code, r²SCAN single point, 14 runs: from 4 s (8 atoms, 196 k-points, light settings) to 39 s (8 atoms, 484 k-points, spin-polarised) on 4 vCPUs (AMD EPYC), summing to 4.3 min.", "Our DFT code, r²SCAN relaxation (8 atoms, 256 k-points, spin-polarised, 5 steps): 18 s on 16 vCPUs (Intel Xeon).", "Our DFT code, r²SCAN single point with band energies (8 atoms, 484 k-points, bands at 130 k-points, spin-polarised): 24 s on 16 vCPUs (Intel Xeon).", "Our DFT code, r²SCAN single point with density of states (8 atoms, 98 k-points, 784-point k-mesh for the density of states, spin-polarised): 14 s on 16 vCPUs (Intel Xeon).", "Our DFT code, r²SCAN+SOC single point with density of states (8 atoms, 98 k-points, 784-point k-mesh for the density of states): 89 s on 16 vCPUs (Intel Xeon).", "Together these used 57 vCPU-minutes."]}}